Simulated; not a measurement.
{"formula": "BaZnP2O7", "space_group": "P-1", "property": "orbital make-up of the electronic states", "method": {"name": "r²SCAN, with Löwdin's projections of the states", "program": "our DFT code", "known_error": "In our tests on 61 crystals, our DFT code and VASP agreed within 0.05 eV on a centre and 1 point on a share nine times in ten, but another choice of orbitals often changes a share by 10 to 60% of itself, and typically moves a centre by 0.1 eV, or by 0.3 for an early metal's d and 0.7 for a metal's p."}, "notes": ["Our DFT code projects the states on free atoms' orbitals, made orthogonal by Löwdin's method, and our own script averages over energy, so counts and shares are approximate.", "A shell's centre is the mean energy of the middle 80% of its filled states, over all its element's atoms, and its marks are the means around their 10% and 90% points. Its count includes its share of the bonds, so a formally empty shell has one too.", "What a shell has below the lowest energy that is counted, as in the 2s bands of N, O and F, is left out, so its count can be short.", "In our tests against measurement (in arXiv:1505.05245 and arXiv:2007.11150), r²SCAN put the d states of Zn and Cd 1.6 to 3.2 eV too high.", "Energies are from the valence-band top, and states are counted down to −12 eV, or −17 for Ba 5p and Zn 3d. A shell may have gaps between its marks, so its centre is a mean and needn't be a level. Weight in a distant band can pull a mark far out, and the centre too.", "The shares of the highest filled and the lowest empty state are means over any states that are degenerate with them. Those within 0.3 eV can differ, since a flatter band nearby can outweigh that state.", "The empty d shell of Ba is projected on for the shares, and not for the counts.", "The d shell of Ba is wide enough to take in part of the neighbours' states, so its weight in the filled states can be too high.", "These states are calculated without spin–orbit coupling, which would split Ba 5p.", "The remaining notes are on the crystal's structure and ground state.", "The gap in r²SCAN is typically 20 to 30% too narrow, by our tests."], "caution": "Some of these results are doubtful; see the notes after them.", "structure": {"cell": {"a": 5.311, "b": 7.36, "c": 7.595, "alpha": 102.57, "beta": 92.53, "gamma": 94.12}, "sites": [["Ba", "2i", 0.2015, 0.2766, 0.4318], ["Zn", "2i", 0.2006, 0.1119, 0.8947], ["P", "2i", 0.2974, 0.7689, 0.2854], ["P", "2i", 0.2947, 0.6888, 0.8997], ["O", "2i", 0.0678, 0.8856, 0.2974], ["O", "2i", 0.1112, 0.8449, 0.9061], ["O", "2i", 0.2146, 0.522, 0.7532], ["O", "2i", 0.2702, 0.6275, 0.0899], ["O", "2i", 0.2954, 0.6519, 0.4257], ["O", "2i", 0.4315, 0.2313, 0.1034], ["O", "2i", 0.4557, 0.1088, 0.7034]], "relaxed_in": "r²SCAN", "starting_structure": "a measured one from the Crystallography Open Database"}, "values": {"filled_shells": {"Ba 5p": {"electrons_per_atom": 6.0, "centre_eV": -10.0, "lower_mark_eV": -10.3, "upper_mark_eV": -8.5}, "Zn 3d": {"electrons_per_atom": 9.9, "centre_eV": -3.9, "lower_mark_eV": -5.4, "upper_mark_eV": -1.9}, "P 3p": {"electrons_per_atom": 1.1, "centre_eV": -5.12, "lower_mark_eV": -8.6, "upper_mark_eV": -2.1}, "O 2p": {"electrons_per_atom": 5.1, "centre_eV": -2.75, "lower_mark_eV": -6.6, "upper_mark_eV": -0.5}}, "shares_within_0.3_eV_of_the_valence_band_top_percent": {"O 2p": 91, "Zn 3d": 6, "Ba 5d": 1, "the rest": 2}, "shares_within_0.3_eV_of_the_conduction_band_bottom_percent": {"O 2p": 5, "P 3p": 1, "Ba 5d": 1, "the rest": 93}, "shares_of_the_highest_filled_state_percent": {"O 2p": 91, "Zn 3d": 6, "Ba 5d": 1, "the rest": 2}, "shares_of_the_lowest_empty_state_percent": {"O 2p": 4, "P 3p": 1, "the rest": 95}}, "ground_state": {"method": "r²SCAN", "program": "our DFT code", "energy_above_hull_meV_per_atom": 0, "magnetic_order": "none"}, "notes_on_the_results": {"notes": ["The highest energy at which Ba 5p holds most of the states is −9.84 eV, and the next band begins 0.30 eV above that.", "The rest of the states lies in shells that aren't named, such as most elements' outer s, or in no orbital, as between the atoms. At the conduction-band bottom it is so large that the named shells are a poor description. Most metals' empty p shells aren't projected on, so their neighbours' counts and shares take in part of that weight."]}, "run_times": {"this_property": ["Our DFT code, r²SCAN single point with density of states, 2 runs (22 atoms, 80 k-points, 704-point k-mesh for the density of states): 44 to 67 s each on 16 vCPUs (AMD EPYC).", "Of these, the runs added for the analysis of the shells used 12 vCPU-minutes.", "Of these, the runs added for the analysis of the band edges used 18 vCPU-minutes."]}}